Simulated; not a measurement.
{"formula": "Sr4Th3UN8", "space_group": "R-3m", "property": "plasma frequency and Fermi velocity", "method": {"name": "r²SCAN", "program": "The DFT code and BoltzTraP2 26.3.1", "known_error": "In our tests on 28 metals, its plasma frequencies missed the measured ones by 13% in the median and were mostly too high, most of all in the magnets Fe and FeSn, at 1.7 and 2.6 times the measured."}, "notes": ["BoltzTraP2 interpolated the bands from 85 irreducible k-points. The sums over the Fermi surface are at 300 K, without spin–orbit coupling. The plasma frequency is Drude's, unscreened. All electrons are taken to have one mean free path λ, which isn't calculated. Correlations that make electrons heavier are left out.", "In reality an actinide's 5f bands are much changed by spin–orbit coupling and by correlation, which are left out, so these figures are only a rough guide wherever those bands reach the Fermi level.", "These are the figures of the magnetic order that is given, and can change much with that order.", "The remaining notes are on the crystal's structure and ground state.", "A partly filled 5f shell has several states in r²SCAN, and a calculation can end in one that is up to 0.1 eV per atom above the lowest, with another gap and another ranking of the magnetic orders. In our tests, r²SCAN's volumes for metals with moments on uranium ran from 4% too small to 7% too large. In our tests against measurement, r²SCAN bound U₂N₃ too strongly, by 0.12 to 0.15 eV per atom, though it had UN's formation energy right.", "r²SCAN can give a metal moments that are too large, or that the real one lacks, and can choose the wrong order."], "caution": "The crystal's structure or ground state is in some doubt; see the notes after the results.", "structure": {"cell": {"a": 7.365, "c": 18.104}, "sites": [["Sr", "3a", 0, 0, 0], ["Sr", "9e", 0.5, 0, 0], ["Th", "9d", 0.5, 0, 0.5], ["U", "3b", 0, 0, 0.5], ["N", "6c", 0, 0, 0.2358], ["N", "18h", 0.1576, 0.8424, 0.5678]], "relaxed_in": "r²SCAN", "starting_structure": "a calculated one from the Alexandria database"}, "values": {"plasma_frequency_eV": 2.1, "rms_fermi_velocity_1e5_m_per_s": 2.97, "resistivity_times_mean_free_path_1e-16_ohm_m2": 38.0, "lowest_plasma_frequency_eV": 1.89, "highest_plasma_frequency_eV": 2.46, "resistivity_times_mean_free_path_along_best_axis_1e-16_ohm_m2": 30.0, "resistivity_times_mean_free_path_along_worst_axis_1e-16_ohm_m2": 43.9, "spin_polarisation_of_current_percent": -2}, "ground_state": {"method": "r²SCAN", "program": "dft", "energy_above_hull_meV_per_atom": 9, "magnetic_order": "ferromagnetic", "kind_of_order_is_decided_in_this_method": false}, "notes_on_the_results": {"notes": ["The plasma frequency is 1.89 eV in the ab plane and 2.46 along c, with a root mean square of 2.10.", "The resistivity times λ is 43.9 × 10⁻¹⁶ Ω m² in the ab plane and 30.0 along c, with a harmonic mean of 38.0.", "The mean plasma frequency is 1.47 eV for the majority spin and 1.50 eV for the minority spin, which add in squares. In these sums the two spins have 0.25 and 0.09 states per eV and atom, with root-mean-square velocities of 2.42 and 4.13 × 10⁵ m/s. With one relaxation time, the current's spin polarisation is 2%, in favour of the minority spin.", "The remaining notes are on the crystal's structure and ground state.", "The ground state's moments on uranium are the spins alone, without the orbital moments that spin–orbit coupling brings. The real moments on uranium, and their order, may be quite different, and in many such metals they vanish.", "The magnetic order is undecided, since the lowest states are too close to rank with confidence.", "The ground state's Fermi level lies about 0.6 eV above a gap of about 0.4 eV, with 1 electron between them for every 16 atoms. DFT can miss strong correlation in the 5f bands of uranium, so the real states at the Fermi level may be quite different."]}, "run_times": {"this_property": ["r²SCAN single point with band energies, 3 runs (16 atoms, 1,024 k-points, spin-polarised): from 36 s (bands at 320 k-points) to 55 s (bands at 85 k-points) on 16 vCPUs, summing to 2.4 min.", "BoltzTraP2, band interpolation and Boltzmann transport, 2 runs (16 atoms, 7 bands): 3 s (40 irreducible k-points) and 3 s (85 irreducible k-points) on 4 vCPUs (Intel Xeon).", "Together these used 39 vCPU-minutes."]}}